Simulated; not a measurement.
{"formula": "SrVO2(SeO3)F", "space_group": "Pbca", "property": "point defect", "of": {"defect": "S on F's site"}, "method": {"name": "r²SCAN supercell at one k-point, searched from several starting structures in PBEsol, relaxed in VASP, given its energies by single points in our DFT code, corrected for its size, and set against HSE06's band edges", "program": "VASP 6.6.1 for the supercells' structures, with our DFT code for their energies, our DFT code for the band edges and the permittivity, and pydefect 0.10.1 for the correction", "known_error": "Twenty-four acceptors' levels were 0.26 eV from measured ones on average, and mostly too deep; formation energies were 0.5 eV off for Schottky and Frenkel pairs, nearly all in halides, and a like calculation of neutral oxygen vacancies was 0.8 eV off. All those tests but the oxygen vacancies' had VASP's energies for the supercells, and not our DFT code's. The cells weren't relaxed again in our DFT code, which would usually change the energies only slightly. A capture's relaxation and emission peak are more sensitive to that."}, "notes": ["Charges from +3 to −1 were calculated, in a supercell of 144 atoms whose images lie 12.7 Å apart. There, at one mean-value k-point, away from Γ, VASP relaxed 17 defect structures with PBEsol, and then, with r²SCAN, the best at each charge that the defect held. A relaxation stops, often at its first step in the second functional, once it is predicted to gain under 4 meV more in the first or 8 meV in the second, and that gain is counted. One that runs out of steps may have up to 50 meV left. The size correction (after Kumagai and Oba) uses a static permittivity of 7.0 to 12.9 by axis.", "The remaining notes are on the crystal's structure and ground state.", "In our tests on thirteen oxides of pentavalent V, the gap in r²SCAN was from 13% narrower than the measured one to 30% wider, and more often wider."], "values": {"host_band_gap_eV": 4.49, "stable_charges": null, "transition_levels": [{"charges": "+3/+1", "above_valence_band_eV": null, "below_conduction_band_eV": null}, {"charges": "+1/-1", "above_valence_band_eV": 2.43, "below_conduction_band_eV": 2.06}], "formation_energy_with_fermi_level_at_valence_band_top_eV": {"+3": null, "+2": 1.6, "+1": 3.38, "0": 5.94, "-1": 8.23}, "formation_energy_with_fermi_level_in_mid_gap_eV": 5.62, "growth_for_these_energies": {"favours_the_defect": "most", "chemical_potentials_from_elements_at_0_K_eV": {"S": -2.73, "F": -2.96}, "in_equilibrium_with": ["elemental Se", "solid SrF₂ from the Materials Project", "solid V₂O₅ from our own calculations", "solid SrSO₄ from the Materials Project", "solid SrV₂O₆ from the Materials Project"]}, "capture_of_a_carrier": {"charge_before": -1, "captures": "hole", "zero_phonon_line_eV": 2.29, "relaxation_energy_eV": 0.95, "mean_phonon_energy_meV": 51, "huang_rhys_factor": null, "classical_barrier_to_nonradiative_capture_eV": 0.47, "emission_peak_if_radiative_eV": 1.34, "emission_width_at_300_K_eV": 0.6}}, "structure": {"cell": {"a": 8.033, "b": 12.888, "c": 9.806}, "sites": [["Sr", "8c", 0.136, 0.1792, 0.2341], ["V", "8c", 0.0862, 0.5962, 0.9511], ["Se", "8c", 0.1707, 0.5915, 0.5542], ["O", "8c", 0.0484, 0.0158, 0.373], ["O", "8c", 0.1284, 0.6122, 0.391], ["O", "8c", 0.1363, 0.1545, 0.5692], ["O", "8c", 0.1859, 0.6684, 0.8428], ["O", "8c", 0.2288, 0.0387, 0.0575], ["F", "8c", 0.0982, 0.7011, 0.1061]], "relaxed_in": "r²SCAN", "starting_structure": "a measured one from the Crystallography Open Database"}, "ground_state": {"method": "r²SCAN", "program": "our DFT code", "energy_above_hull_meV_per_atom": 0, "magnetic_order": "none"}, "notes_on_the_results": {"notes": ["Aligned by the mean electrostatic potential, HSE06's valence-band top lies 0.66 eV below r²SCAN's, and its conduction-band bottom 0.56 eV above r²SCAN's, whose gap is 3.27 eV with the supercell's settings. Unless it is said below, a deep level stays put while those edges move, so its depth changes by that edge's shift.", "The formation energies and levels are from single points in our DFT code with r²SCAN, at the same k-point, on the structures that VASP relaxed: the perfect cell's and the defect's at charges of +3, +2, +1, 0 and −1. The elements' energies are our DFT code's too, as the chemical potentials are. The structures, the spins, the orbitals that decide which states count and the relaxation that follows a capture are VASP's. So are r²SCAN's own gap and band edges above, and the energy by which the perfect crystal traps a carrier, which therefore compares only roughly with the energies here.", "A charge between +3 and +1 may be stable too. The level (+1/−1) takes more than one electron at once (negative U), and there the charge 0 lies 0.14 eV higher.", "At a charge of −1, it has 1 V at 2.35 Å, 1 Se at 2.42 Å, 2 Sr at 2.76 to 2.95 Å and 1 O at 2.82 Å, where F had 1 V at 2.04 Å, 2 Sr at 2.46 to 2.49 Å and 1 O at 2.62 Å, and lies 0.6 Å off the site. At a charge of +1, it has 1 O at 1.70 Å, where F had 1 V at 2.04 Å and 2 Sr at 2.46 to 2.49 Å (of which 2 Sr are now 2.85 to 3.98 Å away and 1 V is now 2.44 Å away), and lies 1.4 Å off the site. At a charge of +3, it has 2 O at 1.57 to 1.71 Å, where F had 1 V at 2.04 Å and 2 Sr at 2.46 to 2.49 Å (of which 2 Sr are now 2.92 to 4.48 Å away and 1 V is now 2.91 Å away), and lies 2.0 Å off the site.", "At a charge of −1 the defect can capture a hole from the valence-band top, which frees 2.29 eV. The atoms then move, by 7.7 amu^½ Å in mass-weighted distance, and give 0.95 eV to phonons, so the emission peaks at 1.34 eV. Of that relaxation, 0.27 eV is the correction for the cell's size, mostly for the ions' polarisation beyond it. The motion and its forces are only those within the cell. By the forces that set off that motion, the phonons' mean energy is 51 meV, and so the Huang–Rhys factor is 19. That makes the band 0.52 eV wide at half its height in the cold, and 0.60 eV at 300 K. The two states' parabolas cross 0.47 eV up, which is the classical barrier to capture without light. Any error in HSE06's gap passes into these energies. This capture is at the level (0/−1), 2.29 eV above the valence-band top and 2.20 eV below the conduction-band bottom. That isn't among the levels above, since the state at a charge of 0 misses being stable by 0.14 eV where it comes nearest. In that state, with one unpaired electron and 76% of the atoms' spin on one Se and one O, it has 1 O at 1.66 Å, where F had 1 V at 2.04 Å and 2 Sr at 2.46 to 2.49 Å (of which 2 Sr are now 2.81 to 3.18 Å away and 1 V is now 2.41 Å away), and lies 0.7 Å off the site, and one O atom has moved 0.9 Å towards the defect's site. Stiff modes rule the phonons' mean energy, and far softer ones the atoms' motion, so that Huang–Rhys factor can't be trusted. The hole is taken from its band's edge, though by this method it first traps itself in this crystal, by 0.69 eV, which would lower the zero-phonon line by as much. In our tests in GaN, this method's emission peaks were 0.15 to 0.9 eV too low.", "F₂ and O₂ are taken as no richer than at 1000 K and 1 bar, and all else is at 0 K. With the Fermi level near enough to the valence-band top its energy is below zero, so it would form until it had pushed the Fermi level back.", "No charge more positive than +3 was calculated, though it may reach one, so a level may be missing, and the formation energy too high. At a charge of +3 it has moved so far that it is really an interstitial beside a vacancy. Only the nearest neighbours are listed, so longer bonds may be left out. In such a compound of V, HSE06's gap may be too wide as well as too narrow, and the levels' depths err with it. The edges' error also passes into the formation energies of charged states, and of those with a shallow or localised carrier.", "At one or more charges, the potentials at the distant atoms, on which the correction for the supercell's size is aligned, disagree among themselves. So that correction is unusually uncertain there, and the values that it's likeliest to spoil aren't given.", "With two or more holes, this defect may have a lower structure than the search found, since the atoms around it can then bond or move in more ways than were tried. So the values that this is likeliest to change aren't given, and the others are for the structures that were found."]}, "run_times": {"this_property": ["Our DFT code, r²SCAN single point (72 atoms, 12 k-points): 19 s on 16 vCPUs (AMD EPYC).", "Our DFT code, HSE06 single point with band energies (72 atoms, 4 k-points, bands at 1 k-point): 4.0 min on 32 vCPUs (AMD EPYC).", "Our DFT code, r²SCAN single point with band energies (72 atoms, 24 k-points, bands at 4 k-points): 27 s on 16 vCPUs (AMD EPYC).", "Our DFT code, r²SCAN DFPT Γ-point phonons, permittivity and Born charges with their ground state (72 atoms, 12 k-points, further k-points of its own for the field's response): 7.2 min on 16 vCPUs (AMD EPYC).", "pydefect, finite-size charge corrections, 19 runs: 2 to 5 s each on 4 vCPUs (AMD EPYC), summing to 62 s.", "Our DFT code, r²SCAN single point, 6 runs (144 atoms, 1 k-point): from 66 s (charged cell) to 3.5 min (spin-polarised, charged cell) on 4 vCPUs (Intel Xeon), summing to 14 min.", "Its runs, timed or not, include those on the perfect crystal, and any on an element, but not those behind its hull of competing phases."]}}